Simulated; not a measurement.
{"formula": "ScCu6Ga4", "space_group": "P-6m2", "property": "plasma frequency and Fermi velocity", "method": {"name": "r²SCAN", "program": "The DFT code and BoltzTraP2 26.3.1", "known_error": "In our tests on 28 metals, its plasma frequencies missed the measured ones by 13% in the median and were mostly too high, most of all in the magnets Fe and FeSn, at 1.7 and 2.6 times the measured."}, "notes": ["BoltzTraP2 interpolated the bands from 126 irreducible k-points. The sums over the Fermi surface are at 300 K, without spin–orbit coupling. The plasma frequency is Drude's, unscreened. All electrons are taken to have one mean free path λ, which isn't calculated. Correlations that make electrons heavier are left out."], "values": {"plasma_frequency_eV": 5.52, "rms_fermi_velocity_1e5_m_per_s": 7.12, "resistivity_times_mean_free_path_1e-16_ohm_m2": 12.4, "lowest_plasma_frequency_eV": 5.23, "highest_plasma_frequency_eV": 6.07, "resistivity_times_mean_free_path_along_best_axis_1e-16_ohm_m2": 9.76, "resistivity_times_mean_free_path_along_worst_axis_1e-16_ohm_m2": 14.4}, "structure": {"cell": {"a": 6.816, "c": 3.887}, "sites": [["Sc", "1a", 0, 0, 0], ["Cu", "3j", 0.5397, 0.4603, 0], ["Cu", "3k", 0.2081, 0.7919, 0.5], ["Ga", "1c", "1/3", "2/3", 0], ["Ga", "3k", 0.8095, 0.1905, 0.5]], "relaxed_in": "r²SCAN", "starting_structure": "a calculated one from the Alexandria database"}, "ground_state": {"method": "r²SCAN", "program": "dft", "energy_above_hull_meV_per_atom": 74, "magnetic_order": "none"}, "notes_on_the_results": {"notes": ["The plasma frequency is 5.23 eV in the ab plane and 6.07 along c, with a root mean square of 5.52. On their own k-mesh, these sums have 0.33 states per eV and atom at the Fermi level.", "The resistivity times λ is 14.4 × 10⁻¹⁶ Ω m² in the ab plane and 9.76 along c, with a harmonic mean of 12.4."]}, "run_times": {"this_property": ["r²SCAN single point with band energies (11 atoms, 360 k-points, bands at 56 k-points): 36 s on 4 vCPUs (Intel Xeon).", "r²SCAN single point with band energies, 2 runs (11 atoms, 360 k-points): 19 s (bands at 126 k-points) and 30 s (bands at 320 k-points) on 16 vCPUs (Intel Xeon).", "BoltzTraP2, band interpolation and Boltzmann transport, 2 runs (11 atoms, 6 bands): 10 s (126 irreducible k-points) and 15 s (56 irreducible k-points) on 4 vCPUs (AMD EPYC).", "Together these used 17 vCPU-minutes."]}}